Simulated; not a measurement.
{"formula": "LaYFe2Si2", "space_group": "P4mm", "property": "relaxed structure and formation energy", "method": {"name": "r²SCAN", "program": "dft", "known_error": "On magnetic metals in our tests, it missed measured formation enthalpies by 0.08 eV per atom and volumes by 2% on average. Its competing phases and elements may have used any of our builds. Put on one zero, their energies agreed within 0.13 meV per atom in nine of ten, but about one magnetic run in fifty ended in another state."}, "notes": ["A learned potential took the relaxation's first steps, and DFT finished it. No distortion of lower symmetry was looked for, except any that an order of spins or orbitals brings, so the crystal may be unstable against one.", "The hull is built from a list of measured and predicted phases of these elements, in the same method. Most of those were relaxed by a learned potential and then loosely by DFT, which in a few left the potential's cell as it was.", "In our tests the cohesive energies of 22 transition metals missed by 0.4 eV per atom on average, and a compound carries its elements' errors in proportion.", "The states at the Fermi level are averaged over about 0.1 eV.", "A label such as Si1 counts that element's sites, in the structure's order.", "Our list of phases has no other structure of this formula, so none was compared.", "r²SCAN puts the magnetic metals Cr, Fe and Co too low in energy beside many of their compounds, so one that has been made can seem unstable, most of all where that element is among its competing phases. In our tests, the formation energies of CoSb, Co₂P, Zr₂Co, HfCo₂, FeGe, FeSi and Cr₃Si lay about 0.1 to 0.2 eV per atom above measured ones, but those of Pt's alloys with Cr or Fe (CrPt₃, FePt, FePt₃ and Fe₃Pt) lay about as far below.", "r²SCAN can give a metal moments that are too large, or that the real one lacks, and can choose the wrong order."], "caution": "Some of these results are doubtful; see the notes after them.", "values": {"formation_energy_eV_per_atom": -0.495, "energy_above_hull_meV_per_atom": 81, "cohesive_energy_eV_per_atom": 4.95, "band_gap_eV": 0.0, "states_at_fermi_level_per_eV_per_atom": 0.68, "unenhanced_sommerfeld_coefficient_mJ_per_K2_per_mol_of_atoms": 1.61, "density_g_per_cm3": 5.6, "volume_Å3_per_atom": 19.54, "magnetic_order": "antiferromagnetic", "kind_of_order_is_decided_in_this_method": true, "net_moment_μB_per_formula_unit": 0.0, "dimensions_of_bonding": 3, "is_polar": true, "nearest_neighbours_Å": {"Fe–Si": 2.4, "Y–Fe": 2.92, "La–Fe": 3.1}, "neighbours": {"La": "4 Fe at 3.10 Å, 6 Si (4 at 3.11, 1 at 3.32 and 1 at 3.56 Å) and 4 Y at 3.84 Å", "Y": "4 Fe at 2.92 Å, 6 Si (4 at 3.03, 1 at 3.30 and 1 at 3.58 Å) and 4 La at 3.84 Å", "Fe": "4 Si (2 at 2.40 and 2 at 2.41 Å), 4 Fe at 2.92 Å, 2 Y at 2.92 Å and 2 La at 3.10 Å", "Si1": "4 Fe at 2.41 Å, 4 Y at 3.03 Å and 1 La at 3.32 Å [1 more La at 3.56 Å]", "Si2": "4 Fe at 2.40 Å, 4 La at 3.11 Å and 2 Y at 3.30 and 3.58 Å"}, "shortest_distances_of_other_pairs_Å": {"Si–Si": 3.83}, "lowest_mixture_of_other_formulas": [{"formula": "La2Y3Si4", "space_group": "P2_1/c", "share_of_atoms": 0.5, "formation_energy_eV_per_atom": -0.848, "structure_is_from": "Alexandria"}, {"formula": "LaFe3Si2", "space_group": "P6_3/mmc", "share_of_atoms": 0.333, "formation_energy_eV_per_atom": -0.456, "structure_is_from": "Alexandria"}, {"formula": "Fe", "share_of_atoms": 0.167}], "energy_above_that_mixture_meV_per_atom": 81}, "structure": {"cell": {"a": 4.127, "c": 6.884}, "sites": [["La", "1a", 0, 0, 0], ["Y", "1b", 0.5, 0.5, 0.3636], ["Fe", "2c", 0.5, 0, 0.6643], ["Si", "1a", 0, 0, 0.4827], ["Si", "1b", 0.5, 0.5, 0.8437]], "relaxed_in": "r²SCAN", "before_relaxation": {"source": "a calculated one from the Open Quantum Materials Database", "space_group": "P4mm", "cell": {"a": 4.068, "c": 6.788}, "sites": [["La", "1a", 0, 0, 0], ["Y", "1b", 0.5, 0.5, 0.3679], ["Fe", "2c", 0.5, 0, 0.6668], ["Si", "1a", 0, 0, 0.5007], ["Si", "1b", 0.5, 0.5, 0.8355]]}}, "notes_on_the_results": {"notes": ["The formation energy is relative to double hcp La, hcp Y (ferromagnetic in r²SCAN, unlike the real metal; the moments lower that metal by about 40 meV per Y atom), ferromagnetic bcc Fe and diamond Si.", "In its magnetic order, a distortion strains the crystal by up to 0.8%, which is averaged out in the structure that is given."]}, "run_times": {"relaxation_and_ground_state": ["The learned potential PET-OMat, first guess at the structure, which DFT may not use (6 atoms): 7 s on 4 vCPUs (Intel Xeon).", "r²SCAN single point, 28 runs: from 9 s (6 atoms, 72 k-points, spin-polarised) to 54 s (6 atoms, 720 k-points, spin-polarised) on 4 vCPUs (AMD EPYC), summing to 12 min.", "r²SCAN single point, 14 runs (spin-polarised): from 11 s (12 atoms, 192 k-points, light settings) to 61 s (24 atoms, 5×5×5 k-mesh, light settings) on 16 vCPUs (AMD EPYC), summing to 6.1 min.", "r²SCAN relaxation, 10 runs (spin-polarised): from 8 s (6 atoms, 300 k-points, 3 steps) to 61 s (12 atoms, 160 k-points, 11 steps) on 16 vCPUs (AMD EPYC), summing to 5.7 min.", "r²SCAN single point with band energies (12 atoms, 400 k-points, bands at 184 k-points, spin-polarised): 49 s on 16 vCPUs (AMD EPYC).", "Together these used 4.2 vCPU-hours."]}}